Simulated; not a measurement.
{"reaction": "Ti(NMe2)3(Me-amd) → Ti(NMe2)2(Me-amd) + NMe2", "what": "Loss of NMe2 from (N,N'-dimethylacetamidinato)tris(dimethylamido)titanium as a radical, in the gas", "ligands": {"NMe2": "dimethylamido", "Me-amd": "N,N'-dimethylacetamidinato"}, "about": "Each species is calculated as one uncharged molecule in vacuum, in its lowest form found, whatever its form in a real solid, liquid or vapour. Molecules are chosen to fill series, and some have never been made.", "series": ["Loss of NMe2 from M(NMe2)3(Me-amd) as a radical, in the gas", "Loss of NMe2 from Ti(NMe2)3Z as a radical, in the gas"], "method": {"program": "The DFT code, in Gaussian basis sets, with all electrons and scalar relativity (X2C).", "structures": "Shapes, conformers and spins were searched with the learned potential OrbMol-v2. The lowest few of each spin were then relaxed in PBE0-D3(BJ), which also gave the harmonic vibrations. That used x2c-TZVPPall on C and H, and the energies' basis on other atoms.", "energies": "Single points on those structures, each with a search for lower electronic states, in x2c-TZVPPall (quadruple zeta from K on) with added diffuse functions, and with no counterpoise correction. Open shells are unrestricted, and so is a singlet where that lowers it. Each species has the spin that is lowest in ωB97M-V, which is the main method. ωB97M(2) is a double hybrid. Its second-order term can fail badly for a partly filled d shell, above all in the first row.", "thermal_terms": "An ideal gas at 1 bar, of rigid rotors with PBE0-D3(BJ)'s unscaled harmonic vibrations. The entropy of modes under about 100 cm⁻¹ is damped by Grimme's formula. Only one conformer counts, so entropies and free energies of floppy molecules are rough. All the methods share these terms, and the spin–orbit shift.", "charges_and_bond_orders": "Intrinsic charges and spin populations come from the DFT code's own form of intrinsic atomic orbitals, and bond orders are Wiberg–Mayer indices in similar orbitals.", "spin_orbit_coupling": "Only degenerate radicals' first-order lowering is counted, from their PBE0 orbitals, or for a free atom from the DFT code's built-in PBE atom."}, "check_against_measurements": "This reaction counts as unchecked, as the check had too few cases like it. On 30 measured transition metals' bond enthalpies (nearly all to F, Cl or methyl, and none of them to Zr or Hf), ωB97M-V is off by a mean of 18 kJ/mol (4.8%), and passes the marks that were set beforehand.", "check_of_the_search": "Of 139 random reactions that were searched again, with 2.5 times the effort and other random starts, 0 of 263 species and 2 of 32 saddles came out over 4 kJ/mol lower. The largest fall in a barrier was 41 kJ/mol (13%). The reaction enthalpies moved by a mean of 0.1 kJ/mol (0.04%). That leaves out 1 whose repeat hadn't ended.", "products_less_reactants": {"enthalpy_at_298_K_kJ_per_mol": {"ωB97M-V": 250.0, "PBE0-D3(BJ)": 252.6, "r²SCAN-D4": 273.1, "ωB97M(2)": 285.6}, "agreement": "The 4 values agree on its sign. They span 36 kJ/mol, or 14% of ωB97M-V's.", "its_parts_kJ_per_mol": {"ωB97M-V electronic energy": 261.4, "spin–orbit shift": 0.0, "PBE0-D3(BJ) zero-point energy": -14.2, "heating to 298 K": 2.7}, "PBE0-D3(BJ)_entropy_at_298_K_J_per_mol_K": 208, "ωB97M-V_Gibbs_energy_at_1_bar_kJ_per_mol": {"298 K": 188, "500 K": 146, "700 K": 104}, "D3(BJ)_dispersion's_part_of_PBE0's_value_kJ_per_mol": 31.8}, "the_broken_bond_in_PBE0-D3(BJ)": {"ligand": "NMe2", "distances_Å": {"Ti–N": 1.922}, "bond_order": 0.93, "relaxed_force_constant_N_per_m": 271, "ligand's_intrinsic_charge_e": -0.34, "ligand's_Bader_charge_e": -0.52, "electronic_energy_to_part_the_unrelaxed_fragments_kJ_per_mol": 329, "their_relaxation_afterwards_kJ_per_mol": {"the rest": -64, "the ligand": -1}}, "ceilings_on_the_rate": {"method": "A rough ceiling, as no path was searched: the equilibrium constant, times the rate at which the two products would rejoin if every collision of hard spheres 5 Å across did so, and at most kT/h. A barrier to rejoining, a change of spin or the need to line up makes the real rate lower, perhaps by powers of ten. It's the forward rate alone, in the high-pressure limit, so a small molecule at a reactor's pressure can be far slower, and a surface far faster. The rates aren't checked against measurements, and an error of 10 kJ/mol changes one 8-fold at 300 °C. The methods share their entropies, whose error can be tenfold too, and isn't in the spread.", "200 °C": {"log10_of_the_rate_per_s": {"ωB97M-V": -6.9, "PBE0-D3(BJ)": -7.2, "r²SCAN-D4": -9.4, "ωB97M(2)": -10.8}, "spread_across_methods_in_powers_of_ten": 3.9, "in_ωB97M-V": {"set_by": "the products' parting", "ΔH_kJ_per_mol": 248, "log10_of_the_prefactor_of_exp(−ΔH/RT)_per_s": 20.5}}, "300 °C": {"log10_of_the_rate_per_s": {"ωB97M-V": -2.1, "PBE0-D3(BJ)": -2.4, "r²SCAN-D4": -4.2, "ωB97M(2)": -5.4}, "spread_across_methods_in_powers_of_ten": 3.2, "in_ωB97M-V": {"set_by": "the products' parting", "ΔH_kJ_per_mol": 247, "log10_of_the_prefactor_of_exp(−ΔH/RT)_per_s": 20.4}}, "400 °C": {"log10_of_the_rate_per_s": {"ωB97M-V": 1.2, "PBE0-D3(BJ)": 1.0, "r²SCAN-D4": -0.6, "ωB97M(2)": -1.6}, "spread_across_methods_in_powers_of_ten": 2.8, "in_ωB97M-V": {"set_by": "the products' parting", "ΔH_kJ_per_mol": 246, "log10_of_the_prefactor_of_exp(−ΔH/RT)_per_s": 20.3}}}, "species": [{"species": "Ti(NMe2)3(Me-amd)", "name": "(N,N'-dimethylacetamidinato)tris(dimethylamido)titanium", "formula": "C10H27N5Ti", "spin": "singlet", "starts_relaxed": {"by the learned potential": 32, "by DFT, until clearly higher": 1}, "in_PBE0-D3(BJ)": {"bonds_to_the_centre": [{"ligand": "NMe2", "count": 2, "distances_Å": {"Ti–N": 1.922}, "bond_order": 0.93, "relaxed_force_constant_N_per_m": 271, "ligand's_intrinsic_charge_e": -0.34}, {"ligand": "NMe2", "count": 1, "distances_Å": {"Ti–N": 1.887}, "bond_order": 1.04, "relaxed_force_constant_N_per_m": 312, "ligand's_intrinsic_charge_e": -0.28}, {"ligand": "Me-amd", "count": 1, "binds": "by 2 of its 2 possible donor atoms", "distances_Å": {"Ti–N": [2.073, 2.217]}, "sum_of_those_bonds'_orders": 0.86, "ligand's_intrinsic_charge_e": -0.41}], "angles_degrees": {"N–Ti–N": [61, 92, 93, 97, 100, 101, 110, 116, 129, 154]}, "centre's_charge_e": {"intrinsic": 1.34, "Bader": 2.15}, "dipole_moment_D": 2.62, "highest_filled_level_eV": -5.4, "orbital_gap_eV": 5.0, "zero_point_energy_kJ_per_mol": 986.7, "entropy_at_298_K_J_per_mol_K": 682, "strongest_harmonic_infrared_bands_[cm⁻¹,km/mol]": [[994, 384], [1628, 287], [2960, 470], [2973, 233], [2990, 314]], "atoms_Å": "Ti 0.000 0.000 0.000; C 1.667 0.006 -2.358; N 1.685 0.075 -0.921; C 3.016 0.225 -0.409; H 2.240 -0.858 -2.727; H 2.104 0.902 -2.825; H 0.644 -0.094 -2.731; H 3.499 1.146 -0.774; H 3.663 -0.611 -0.718; H 3.006 0.256 0.680; C 0.918 1.356 2.338; N 0.576 0.069 1.796; C 0.705 -0.999 2.746; H 0.253 1.642 3.166; H 1.948 1.374 2.725; H 0.846 2.132 1.571; H 0.431 -1.950 2.288; H 1.736 -1.082 3.121; H 0.055 -0.844 3.620; C -1.855 -2.262 -0.754; N -0.531 -1.786 -0.446; C 0.440 -2.841 -0.605; H -2.580 -1.453 -0.688; H -1.901 -2.678 -1.772; H -2.163 -3.067 -0.069; H 0.433 -3.249 -1.627; H 1.446 -2.479 -0.393; H 0.229 -3.680 0.074; C -0.115 2.962 -1.425; N -0.663 1.790 -0.808; C -1.808 1.804 -0.124; C -2.596 3.055 0.098; N -2.097 0.622 0.359; C -3.125 0.404 1.333; H 0.883 2.730 -1.792; H -0.711 3.302 -2.282; H -0.021 3.810 -0.733; H -2.686 3.618 -0.831; H -2.078 3.696 0.816; H -3.590 2.843 0.486; H -2.872 0.824 2.315; H -3.263 -0.669 1.468; H -4.094 0.819 1.032"}}, {"species": "Ti(NMe2)2(Me-amd)", "name": "(N,N'-dimethylacetamidinato)bis(dimethylamido)titanium", "formula": "C8H21N4Ti", "spin": "doublet", "⟨S²⟩_in_ωB97M-V": 0.753, "starts_relaxed": {"by the learned potential": 32, "by DFT, until clearly higher": 1}, "in_PBE0-D3(BJ)": {"bonds_to_the_centre": [{"ligand": "NMe2", "count": 2, "distances_Å": {"Ti–N": 1.921}, "bond_order": 0.9, "relaxed_force_constant_N_per_m": 287, "ligand's_intrinsic_charge_e": -0.4}, {"ligand": "Me-amd", "count": 1, "binds": "by 2 of its 2 possible donor atoms", "distances_Å": {"Ti–N": [2.082, 2.101]}, "sum_of_those_bonds'_orders": 0.97, "ligand's_intrinsic_charge_e": -0.4}], "angles_degrees": {"N–Ti–N": [64, 112, 115, 117, 118, 119]}, "centre's_charge_e": {"intrinsic": 1.2, "Bader": 1.85}, "centre's_intrinsic_spin_population": 1.07, "dipole_moment_D": 2.62, "highest_filled_level_eV": -4.27, "orbital_gap_eV": 3.86, "zero_point_energy_kJ_per_mol": 769.8, "entropy_at_298_K_J_per_mol_K": 611, "strongest_harmonic_infrared_bands_[cm⁻¹,km/mol]": [[989, 231], [1264, 134], [1585, 350], [2954, 469], [2987, 324]], "atoms_Å": "Ti 0.000 0.000 0.000; C -1.419 -1.972 -1.825; N -0.222 -1.483 -1.201; C 0.931 -2.290 -1.505; H -1.642 -3.008 -1.528; H -2.281 -1.361 -1.544; H -1.346 -1.962 -2.923; H 1.823 -1.890 -1.010; H 1.143 -2.318 -2.584; H 0.808 -3.331 -1.170; C -2.281 1.571 -0.906; N -1.440 1.250 0.217; C -1.741 2.042 1.377; H -2.215 2.634 -1.183; H -3.342 1.354 -0.706; H -1.993 0.989 -1.788; H -2.775 1.890 1.720; H -1.079 1.774 2.204; H -1.621 3.120 1.187; C 2.874 1.731 -0.381; N 1.922 0.824 0.197; C 1.987 0.421 1.456; C 3.052 0.827 2.426; N 0.980 -0.373 1.798; C 0.848 -0.904 3.124; H 3.899 1.343 -0.350; H 2.620 1.884 -1.429; H 2.874 2.716 0.101; H 3.503 -0.058 2.878; H 3.831 1.421 1.955; H 2.610 1.409 3.238; H 1.675 -1.573 3.394; H -0.071 -1.485 3.184; H 0.793 -0.123 3.894"}}, {"species": "NMe2", "name": "dimethylaminyl radical", "formula": "C2H6N", "smiles": "C[N]C", "spin": "doublet", "⟨S²⟩_in_ωB97M-V": 0.754}], "run_times": ["search over shapes, conformers and spins, with the learned potential OrbMol-v2, 3 runs (9 to 43 atoms): 11 to 778 s each on 4 vCPUs (AMD EPYC).", "PBE0-D3(BJ) relaxations and vibrations, in the DFT code, 2 runs (34 to 43 atoms): 852 to 1,033 s each on 16 vCPUs (AMD EPYC).", "single points in four functionals, with PBE0's charges and bond orders, in the DFT code, 2 runs (34 to 43 atoms): 469 to 533 s each on 16 vCPUs (AMD EPYC).", "PBE0-D3(BJ) relaxations and vibrations, in the DFT code (9 atoms): 16 s on 4 vCPUs (AMD EPYC).", "single points in four functionals, with PBE0's charges and bond orders, in the DFT code (9 atoms): 31 s on 4 vCPUs (AMD EPYC).", "PBE0-D3(BJ) single points of the two unrelaxed fragments, in the DFT code (34 atoms): 31 s on 16 vCPUs (AMD EPYC)."]}